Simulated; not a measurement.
{"formula": "MgBeSn2As4", "space_group": "I-4", "property": "quasiparticle band gap", "method": {"name": "G₀W₀ from r²SCAN, without phonons or spin–orbit coupling, but for the values that name the coupling", "program": "dft", "known_error": "In our tests on 16 semiconductors with heavy atoms, none an oxide, G₀W₀ from r²SCAN missed the measured band gap by 0.2 eV on average without spin–orbit coupling, and by 0.13 with it."}, "notes": ["For the gap with spin–orbit coupling, each band edge is moved as the coupling moves it in r²SCAN.", "The DFT code gives the quasiparticle levels, and our own scripts extrapolate them in plane waves and k-points and interpolate them onto a denser mesh of k-points."], "values": {"band_gap_eV": 1.41, "gap_type": "direct", "valence_top_at": "Γ", "conduction_bottom_at": "Γ", "least_direct_gap_eV": 1.41, "numerical_error_eV": 0.06, "quasiparticle_weight_at_valence_top": 0.76, "quasiparticle_weight_at_conduction_bottom": 0.77, "gap_between_the_same_states_in_r²SCAN_eV": 0.94, "gap_between_the_same_states_with_bare_exchange_eV": 5.8, "band_gap_with_spin_orbit_eV": 1.31, "least_direct_gap_with_spin_orbit_eV": 1.31}, "structure": {"cell": {"a": 5.787, "c": 11.729}, "sites": [["Mg", "2a", 0, 0, 0], ["Be", "2c", 0, 0.5, 0.25], ["Sn", "2b", 0, 0, 0.5], ["Sn", "2d", 0, 0.5, 0.75], ["As", "8g", 0.2217, 0.273, 0.1341]], "relaxed_in": "r²SCAN+rVV10", "starting_structure": "a calculated one from the Open Quantum Materials Database"}, "ground_state": {"method": "r²SCAN+rVV10", "program": "dft", "energy_above_hull_meV_per_atom": 23, "band_gap_eV": 0.92, "band_gap_with_spin_orbit_eV": 0.82, "magnetic_order": "none"}, "notes_on_the_results": {"notes": ["G₀W₀ starts from r²SCAN without rVV10, whose gap on this structure is 0.94 eV.", "On 64 k-points, with the screening and the empty bands cut off at 100 eV, G₀W₀'s gap is an unconverged 1.38 eV. Extrapolating the mesh, from 32 and 64 points, changes that by +0.03 eV. Extrapolating the basis, by runs with harder PAW files and cutoffs of up to 260 eV on a coarser mesh, and by a remainder that is fitted to higher cutoffs in small cells, changes it by −0.01 eV. The numerical error is about ±0.06 eV, mostly from the basis."]}, "run_times": {"this_property": ["G₀W₀@r²SCAN quasiparticle energies with their ground state, 4 runs (8 atoms): from 6 s (4 k-points, 496 bands, 100 eV screening cutoff) to 26 s (32 k-points, 496 bands, 100 eV screening cutoff) on 4 vCPUs (AMD EPYC), summing to 64 s.", "G₀W₀@r²SCAN quasiparticle energies with their ground state, 2 runs (8 atoms): 28 s (4 k-points, 1,929 bands, 260 eV screening cutoff) and 31 s (4×4×4 k-mesh, 496 bands, 100 eV screening cutoff) on 16 vCPUs (Intel Xeon).", "r²SCAN+rVV10 single point with band energies (8 atoms, 128 k-points, bands at 11 k-points): 17 s on 4 vCPUs (Intel Xeon Platinum 8259CL).", "r²SCAN single point, 2 runs (8 atoms): 7 s (200 k-points) and 8 s (4×4×4 k-mesh) on 4 vCPUs.", "r²SCAN single point with band energies, 2 runs (8 atoms, 128 k-points): 10 s (bands at 8 k-points) and 16 s (bands at 97 k-points) on 4 vCPUs.", "r²SCAN+SOC single point with band energies (8 atoms, 75 k-points, with a search for the band edges over many further k-points): 3 s on one H100 GPU.", "Together these used 24 vCPU-minutes and 3 s of an H100."]}}